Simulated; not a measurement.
{"formula": "Cr2As", "space_group": "P4/nmm", "property": "orbital make-up of the electronic states", "method": {"name": "r²SCAN, with Löwdin's projections of the states", "program": "our DFT code", "known_error": "In our tests on 61 crystals, our DFT code and VASP agreed within 0.05 eV on a centre and 1 point on a share nine times in ten, but another choice of orbitals often changes a share by 10 to 60% of itself, and typically moves a centre by 0.1 eV, or by 0.3 for an early metal's d and 0.7 for a metal's p."}, "notes": ["Our DFT code projects the states on free atoms' orbitals, made orthogonal by Löwdin's method, and our own script averages over energy, so counts and shares are approximate.", "A shell's centre is the mean energy of the middle 80% of its filled states, over all its element's atoms, and its marks are the means around their 10% and 90% points. Its count includes its share of the bonds, so a formally empty shell has one too.", "Energies are from the Fermi level, and states are counted down to −17 eV. A shell may have gaps between its marks, so its centre is a mean and needn't be a level. Weight in a distant band can pull a mark far out, and the centre too.", "Densities of states are of both spins, and are converged to about 5%, except beside narrow peaks and in dips. Those at the Fermi level are averaged over about 0.1 eV, so beside a steep edge they take in its tail.", "The rest of the states lies in shells that aren't named, such as most elements' outer s, or in no orbital, as between the atoms. Most metals' empty p shells aren't projected on, so their neighbours' counts and shares take in part of that weight.", "The remaining notes are on the crystal's structure and ground state.", "r²SCAN puts the magnetic metals Cr, Fe and Co too low in energy beside many of their compounds, so one that has been made can seem unstable, most of all where that element is among its competing phases.", "A non-collinear magnetic order, of which none was calculated, may be lower.", "r²SCAN can give a metal moments that are too large, or that the real one lacks, and can choose the wrong order.", "r²SCAN's large moments on Cr made several metals' volumes over 5% too large in our tests."], "caution": "The crystal's structure or ground state is in some doubt; see the notes after the results.", "structure": {"origin_choice": 2, "cell": {"a": 3.795, "c": 6.491}, "sites": [["Cr", "2a", 0.75, 0.25, 0], ["Cr", "2c", 0.25, 0.25, 0.3376], ["As", "2c", 0.25, 0.25, 0.7251]], "relaxed_in": "r²SCAN", "starting_structure": "a measured one from the Crystallography Open Database"}, "values": {"filled_shells": {"Cr 3d": {"electrons_per_atom": 5.0, "centre_eV": -2.26, "lower_mark_eV": -4.7, "upper_mark_eV": -0.7}, "As 4s": {"electrons_per_atom": 1.6, "centre_eV": -12.09, "lower_mark_eV": -12.8, "upper_mark_eV": -7.3}, "As 4p": {"electrons_per_atom": 4.0, "centre_eV": -4.31, "lower_mark_eV": -6.1, "upper_mark_eV": -1.6}}, "states_at_the_fermi_level_per_eV_per_atom": 0.49, "mean_states_per_eV_per_atom_in_ranges_from_the_fermi_level": {"−1.5 to 0 eV": 0.78, "−0.3 to 0 eV": 0.59, "0 to 0.3 eV": 0.43, "0 to 1.5 eV": 0.64}, "shares_at_the_fermi_level_percent": {"Cr 3d": 74, "As 4p": 16, "As 4s": 4, "the rest": 6}, "states_at_the_fermi_level_per_eV_per_atom_of_its_element": {"Cr 3d": 0.55, "As 4s": 0.057, "As 4p": 0.23}}, "ground_state": {"method": "r²SCAN", "program": "our DFT code", "energy_above_hull_meV_per_atom": 74, "magnetic_order": "antiferromagnetic"}, "notes_on_the_results": {"notes": ["Within 1.5 eV of the Fermi level the density of states, per eV and atom and averaged over about 0.1 eV, is highest (1.74) at −1.45 eV. It stays above half of that from −2.93 to −1.27 eV. Within 1.5 eV of the Fermi level it is lowest (0.27) at +0.70 eV.", "The remaining notes are on the crystal's structure and ground state.", "Its volume ends 14% larger than in the measured structure from which it began, which is beyond the usual error.", "In its magnetic order, a distortion strains the crystal by up to 1.8% and shifts atoms by up to 0.03 Å, which is averaged out in the structure that is given."]}, "run_times": {"this_property": ["Our DFT code, r²SCAN single point with density of states (6 atoms, 540 k-points, 3,060-point k-mesh for the density of states, spin-polarised): 60 s on 16 vCPUs (AMD EPYC)."]}}